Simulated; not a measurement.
{"formula": "SrGeOS", "space_group": "Pbcm", "property": "phonon spectrum", "method": {"name": "harmonic phonons by finite displacements in r²SCAN", "program": "The DFT code for the forces and phonopy 4.13 for the interpolation, with our own scripts for the force constants and sums", "known_error": "In our tests of r²SCAN on insulators without moments, the highest optical frequency at Γ, without any longitudinal shift, was typically 1.3% from the measured one (91 crystals) and the entropy at 298 K 1.2% (62), with nine in ten within about 6 and 4%, but one soft polar mode was 30% too low."}, "notes": ["The force constants are from frozen waves at 8 distinct wavevectors, on a superlattice that is at least 11 Å across.", "The LO–TO splitting is from Born charges and ε∞ found by perturbation theory with r²SCAN.", "The optical frequencies at Γ are without the shift of the longitudinal modes.", "The sums over the modes are given whether or not the crystal survives to each temperature, and leave out anharmonicity and thermal expansion.", "An instability between the calculated wavevectors could be missed, as could a weak one to a uniform strain.", "The Debye temperature is that of a Debye spectrum with the same mean frequency, and can lie far from the usual one, which rests on the sound waves.", "The dispersion's lines are in the reciprocal axes of the conventional cell, and run from Γ up to the wave that doubles the primitive cell. A point with * is interpolated, which is least sure for the lowest branches, and can make a real mode imaginary. At ζ = 0 the longitudinal modes have their shift for that direction.", "Wavevectors q are in the reciprocal axes of the conventional cell.", "The remaining notes are on the crystal's structure and ground state.", "The gap in r²SCAN is typically 20 to 30% too narrow, by our tests."], "structure": {"cell": {"a": 8.048, "b": 7.515, "c": 5.763}, "sites": [["Sr", "4d", 0.1869, 0.0075, 0.25], ["Ge", "4d", 0.4031, 0.6171, 0.25], ["O", "4c", 0.6909, 0.25, 0], ["S", "4d", 0.1776, 0.4137, 0.25]], "relaxed_in": "r²SCAN", "starting_structure": "a calculated one from the Open Quantum Materials Database"}, "values": {"has_imaginary_modes": false, "highest_frequency_cm-1": 647, "optical_frequencies_at_gamma_cm-1": [53, 56, 56, 81, 94, 95, 107, 113, 115, 120, 122, 130, 135, 138, 144, 148, 151, 164, 166, 178, 178, 198, 203, 213, 220, 223, 224, 253, 257, 259, 260, 261, 264, 299, 300, 352, 354, 358, 360, 426, 441, 463, 469, 605, 627], "highest_longitudinal_frequency_at_gamma_cm-1": 647, "frequencies_at_zone_boundary_cm-1": {"q = (1/2, 0, 0)": [28, 29, 46, 50, 65, 71, 73, 95, 103, 105, 112, 114, 124, 125, 128, 132, 134, 136, 151, 156, 162, 165, 179, 185, 204, 212, 216, 220, 221, 226, 253, 257, 257, 261, 261, 265, 308, 320, 353, 355, 357, 361, 444, 444, 463, 469, 603, 625], "q = (0, 1/2, 0)": [41, 41, 59, 59, 63, 63, 89, 89, 94, 94, 99, 99, 123, 123, 136, 136, 146, 146, 153, 153, 169, 169, 174, 174, 187, 187, 225, 225, 233, 233, 242, 242, 265, 265, 287, 287, 298, 298, 358, 358, 369, 369, 429, 429, 467, 467, 637, 637], "q = (1/2, 1/2, 0)": [54, 54, 57, 57, 60, 60, 93, 93, 95, 95, 105, 105, 128, 128, 135, 135, 142, 142, 156, 156, 169, 169, 170, 170, 187, 187, 227, 227, 233, 233, 242, 242, 265, 265, 290, 290, 298, 298, 358, 358, 361, 361, 433, 433, 467, 467, 627, 627], "q = (0, 0, 1/2)": [62, 62, 71, 71, 91, 91, 93, 93, 104, 104, 120, 120, 142, 142, 146, 146, 150, 150, 155, 155, 163, 163, 174, 174, 192, 192, 192, 192, 244, 244, 245, 245, 281, 281, 284, 284, 297, 297, 308, 308, 407, 407, 411, 411, 557, 557, 596, 596], "q = (0, 1/2, 1/2)": [74, 74, 74, 74, 91, 91, 91, 91, 106, 106, 106, 106, 140, 140, 140, 140, 158, 158, 158, 158, 177, 177, 177, 177, 190, 190, 190, 190, 237, 237, 237, 237, 280, 280, 280, 280, 309, 309, 309, 309, 407, 407, 407, 407, 571, 571, 571, 571], "q = (1/2, 1/2, 1/2)": [74, 74, 74, 74, 95, 95, 95, 95, 108, 108, 108, 108, 135, 135, 135, 135, 162, 162, 162, 162, 174, 174, 174, 174, 194, 194, 194, 194, 236, 236, 236, 236, 280, 280, 280, 280, 308, 308, 308, 308, 407, 407, 407, 407, 569, 569, 569, 569], "q = (1/2, 0, 1/2)": [80, 80, 81, 81, 87, 87, 94, 94, 103, 103, 108, 108, 142, 142, 144, 144, 155, 155, 157, 157, 167, 167, 170, 170, 193, 193, 194, 194, 242, 242, 247, 247, 278, 278, 287, 287, 297, 297, 312, 312, 403, 403, 415, 415, 559, 559, 585, 585]}, "dispersion_cm-1": {"(ζ, 0, 0)": {"ζ = 0": [0, 0, 0, 53, 56, 57, 81, 94, 95, 108, 113, 115, 120, 122, 130, 135, 138, 144, 151, 164, 165, 166, 178, 179, 203, 213, 220, 220, 223, 224, 253, 257, 259, 260, 261, 264, 299, 326, 352, 354, 358, 360, 441, 447, 463, 469, 605, 627], "ζ = 1/4*": [18, 19, 41, 50, 54, 61, 86, 94, 97, 103, 111, 115, 122, 122, 129, 136, 141, 141, 150, 159, 161, 165, 179, 182, 203, 214, 216, 220, 222, 225, 253, 257, 258, 261, 261, 264, 303, 324, 352, 354, 357, 360, 442, 446, 463, 469, 604, 626], "ζ = 1/2": [28, 29, 46, 50, 65, 71, 73, 95, 103, 105, 112, 114, 124, 125, 128, 132, 134, 136, 151, 156, 162, 165, 179, 185, 204, 212, 216, 220, 221, 226, 253, 257, 257, 261, 261, 265, 308, 320, 353, 355, 357, 361, 444, 444, 463, 469, 603, 625]}, "(0, ζ, 0)": {"ζ = 0": [0, 0, 0, 53, 56, 57, 81, 94, 95, 107, 113, 115, 120, 122, 130, 135, 138, 146, 148, 158, 164, 166, 178, 179, 198, 203, 220, 221, 223, 224, 253, 257, 259, 260, 264, 299, 300, 302, 354, 358, 360, 382, 426, 441, 463, 469, 627, 647], "ζ = 1/4*": [21, 33, 45, 55, 55, 62, 77, 91, 94, 107, 107, 107, 121, 121, 133, 135, 143, 146, 148, 157, 166, 168, 176, 178, 191, 196, 223, 223, 227, 228, 247, 250, 263, 264, 271, 297, 299, 300, 358, 359, 359, 379, 426, 436, 464, 468, 630, 644], "ζ = 1/2": [41, 41, 59, 59, 63, 63, 89, 89, 94, 94, 99, 99, 123, 123, 136, 136, 146, 146, 153, 153, 169, 169, 174, 174, 187, 187, 225, 225, 233, 233, 242, 242, 265, 265, 287, 287, 298, 298, 358, 358, 369, 369, 429, 429, 467, 467, 637, 637]}, "(0, 0, ζ)": {"ζ = 0": [0, 0, 0, 53, 56, 57, 81, 94, 95, 107, 113, 115, 120, 122, 130, 135, 138, 144, 148, 151, 164, 166, 178, 179, 198, 203, 213, 220, 224, 226, 253, 257, 259, 261, 264, 299, 300, 304, 352, 354, 358, 360, 426, 441, 469, 571, 605, 627], "ζ = 1/4*": [28, 42, 64, 68, 73, 88, 91, 101, 104, 107, 111, 112, 115, 129, 132, 142, 146, 147, 153, 153, 154, 169, 176, 180, 193, 196, 208, 208, 232, 234, 250, 253, 268, 269, 272, 293, 295, 303, 325, 329, 382, 388, 423, 430, 499, 580, 604, 607], "ζ = 1/2": [62, 62, 71, 71, 91, 91, 93, 93, 104, 104, 120, 120, 142, 142, 146, 146, 150, 150, 155, 155, 163, 163, 174, 174, 192, 192, 192, 192, 244, 244, 245, 245, 281, 281, 284, 284, 297, 297, 308, 308, 407, 407, 411, 411, 557, 557, 596, 596]}}, "density_of_states": {"bin_width_cm-1": 40, "percent_of_modes": [1, 9, 15, 16, 13, 8, 9, 9, 3, 3, 5, 1, 1, 1, 2, 3, 0]}, "mean_frequency_cm-1": 226, "mean_frequency_by_element_cm-1": {"Sr": 124, "Ge": 184, "O": 377, "S": 216}, "debye_temperature_of_the_mean_frequency_K": 433, "widest_gap_cm-1": 16, "branch_groups": [{"branches": 44, "range_cm-1": [0, 447], "kinetic_energy_percent": {"Sr": 27, "S": 27, "Ge": 27, "O": 19}}, {"branches": 4, "range_cm-1": [463, 647], "kinetic_energy_percent": {"O": 91}}], "zero_point_energy_meV_per_atom": 41.9, "vibrational_free_energy_meV_per_atom": {"50 K": 41, "100 K": 38, "200 K": 22, "298 K": -3, "600 K": -123, "1000 K": -340}, "vibrational_entropy_J_per_K_mol_atoms": {"50 K": 3.0, "100 K": 9.4, "200 K": 20.9, "298 K": 29.3, "600 K": 45.6, "1000 K": 58.1}, "isochoric_heat_capacity_J_per_K_mol_atoms": {"50 K": 5.9, "100 K": 13.0, "200 K": 19.7, "298 K": 22.1, "600 K": 24.1, "1000 K": 24.6}, "isochoric_specific_heat_at_298_K_J_per_g_K": 0.424, "mean_on_site_force_constant_N_per_m": {"Sr": 94, "Ge": 201, "O": 156, "S": 100}, "rms_displacement_along_one_axis_at_298_K_Å": {"Sr": 0.102, "Ge": 0.097, "O": 0.108, "S": 0.106}, "rms_displacement_along_one_axis_at_0_K_Å": {"Sr": 0.043, "Ge": 0.043, "O": 0.061, "S": 0.055}, "rms_displacement_by_axis_at_298_K_Å": {"Sr": {"a": 0.111, "b": 0.108, "c": 0.084}, "Ge": {"a": 0.101, "b": 0.101, "c": 0.089}, "O": {"a": 0.131, "b": 0.102, "c": 0.086}, "S": {"a": 0.123, "b": 0.104, "c": 0.088}}}, "ground_state": {"method": "r²SCAN", "program": "dft", "energy_above_hull_meV_per_atom": 105, "magnetic_order": "none"}, "notes_on_the_results": {"notes": ["The zone's boundary is listed only where a wave doubles the cell. The softest mode there has 43% of its kinetic energy on Sr, 35% on Ge and 16% on S, and moves the atoms mostly along c."]}, "run_times": {"this_property": ["r²SCAN single point (16 atoms, 64 k-points): 27 s on 4 vCPUs (Intel Xeon).", "r²SCAN single point, 64 runs: from 9 s (16 atoms, 64 k-points) to 49 s (32 atoms, 32 k-points) on 16 vCPUs, summing to 25 min.", "r²SCAN DFPT permittivity and Born charges with their ground state (16 atoms, 48 k-points, further k-points of its own for the field's response): 54 s on 16 vCPUs (Intel Xeon).", "phonopy, phonon spectrum and thermal properties from given force constants (16 atoms): 3 s on 4 vCPUs (AMD EPYC).", "phonopy, phonon density of states from given force constants (16 atoms): 2 s on 4 vCPUs (AMD EPYC).", "phonopy, phonon dispersion from given force constants (16 atoms): 2 s on 4 vCPUs (AMD EPYC).", "Together these used 7.0 vCPU-hours."]}}